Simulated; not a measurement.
{"formula": "NiCu", "space_group": "I4_1/amd", "property": "magnetocrystalline anisotropy and orbital moments", "method": {"name": "r²SCAN with spin–orbit coupling, in the projected form, by second variation, summed by tetrahedra", "program": "dft", "known_error": "On 20 ferromagnetic metals in our tests, given their measured structures and orders, it had the measured easy direction for 16 and the anisotropy constant within a factor of two for 10, but another order can reverse its sign. r²SCAN has no unique form for spins that can tilt. On 60 random magnets with small cells, in the DFT code but with smearing, older PAW data and coarser k-meshes, the spin–orbit part in its multicollinear form, which we trust less, differed from the projected form's by a median of 21%, and had the other sign for 6. In the projected form, second variation came within 10% of self-consistent runs for 56 of the 58 of those that had both."}, "notes": ["The anisotropy field is 2K/M, the magnetic hardness is √(K/μ₀M²), and the bound on the energy product is for a coercivity as large as that field.", "The anisotropy is for 0 K, and includes the dipolar energy. We haven't tested the orbital moments against measurements.", "The remaining notes are on the crystal's structure and ground state.", "r²SCAN can give a metal moments that are too large, or that the real one lacks, and can choose the wrong order."], "caution": "The crystal's structure or ground state is in some doubt; see the notes after the results.", "values": {"anisotropy_constant_MJ_per_m3": 0.83, "anisotropy_energy_meV_per_magnetic_atom": 0.11, "easy_axis": "c", "direction_is_clear_of_the_k_point_error": true, "anisotropy_field_T": 8.6, "magnetic_hardness_parameter": 4.22, "bound_on_the_energy_product_kJ_per_m3": 12, "spin_magnetisation_T": 0.24, "orbital_moments_μB": {"spins along c": {"Ni": 0.048}, "spins along a": {"Ni": 0.049}}}, "structure": {"origin_choice": 2, "cell": {"a": 3.544, "c": 6.956}, "sites": [["Ni", "4a", 0, 0.75, 0.125], ["Cu", "4b", 0, 0.25, 0.375]], "relaxed_in": "r²SCAN", "starting_structure": "a calculated one from the Alexandria database"}, "ground_state": {"method": "r²SCAN", "program": "dft", "energy_above_hull_meV_per_atom": 62, "magnetic_order": "ferromagnetic", "kind_of_order_is_decided_in_this_method": false}, "notes_on_the_results": {"notes": ["Spin–orbit coupling is added to the collinear state by second variation. In r²SCAN the spin moments within atomic spheres are Ni 0.49 μB.", "The easy axis is c. Spins at right angles to it, along a, cost 0.113 meV per magnetic atom more, so K = 0.83 MJ/m³, to within about 0.11 from the k-points and how they are summed.", "In meV per magnetic atom, the energy along a less that along c is made of +0.082 from spin–orbit coupling in second variation with smearing, +0.030 from removing the smearing and +0.001 from the dipolar fields between the atoms (without a sample's shape). Half the change in each element's spin–orbit energy is Ni +0.094, Cu −0.016. That splits what two elements cause together equally between them, and would add up to the first part if second order were exact.", "Orbital moments are means over a site's atoms, projected on orthogonalised (Löwdin) atomic orbitals, in second variation, and positive where parallel to the atom's spin.", "The dipolar part is summed over the spin density of the run without spin–orbit coupling. It leaves out each atom's field on itself, taking an atom to be all the points that lie nearest to it.", "In its projected form, r²SCAN sees the spin density only along the direction that is being tested, so a tilt of the spins away from that direction has no exchange field.", "The finest k-mesh has 23,328 points. The directions' energies are summed on it by tetrahedra, which have no smearing but converge more slowly with the k-mesh. The density, the spin and orbital moments and the elements' shares have a Gaussian smearing of 0.1 eV. The PAW data and the cutoff, of 528 eV, are the defaults of the DFT code.", "The remaining notes are on the crystal's structure and ground state.", "Another structure of this formula, one from the Materials Project in space group R-3m, lies 23 meV per atom below the crystal.", "The magnetic order is undecided, since the lowest states are too close to rank with confidence."]}, "run_times": {"this_property": ["r²SCAN single point (4 atoms, 864 k-points, spin-polarised): 12 s on 4 vCPUs (Intel Xeon).", "NumPy and SciPy, dipolar sum over the spin density: 2 s on 4 vCPUs (Intel Xeon).", "r²SCAN single point with force-theorem magnetic anisotropy, continued from the converged state, 2 runs (4 atoms, 864 k-points, spin-polarised): 68 s (6,912-point k-mesh for the non-self-consistent bands) and 2.4 min (23,328-point k-mesh for the non-self-consistent bands) on 4 vCPUs (Intel Xeon).", "Together these used 15 vCPU-minutes."]}}